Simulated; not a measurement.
{"formula": "LuC2", "space_group": "I4/mmm", "property": "relaxed structure and ground state", "method": {"name": "B3LYP", "program": "dft", "in_general": "The crystal is relaxed with density functional theory in a plane-wave PAW code, using B3LYP, a hybrid functional that was fitted to molecules, with a fifth of exact exchange, with spin. DFT starts from a learned potential's guess (PET-MAD or PET-OMat) where that lies near the starting structure, and from the starting structure too where the guess goes far. A few collinear magnetic orders are tried wherever a moment survives, and the relaxation keeps the starting symmetry unless such an order lowers it. All this is at 0 K, for perfectly ordered crystals, without zero-point energy, spin–orbit coupling, a Hubbard U or long-range dispersion forces. Here r²SCAN relaxes each crystal first and searches its magnetic orders. B3LYP then relaxes it again on a coarser k-mesh, and its energy is corrected to the usual mesh by the change that r²SCAN shows between the two. In HSE06, where we tested it, that leaves an error of about 2 meV per atom in an insulator, and up to 20 in a metal. Where both functionals give a crystal no moments and a gap of over 0.15 eV, and r²SCAN shows that the coarser mesh displaces its structure, that is corrected in the same way."}, "notes": ["B3LYP began from r²SCAN's result, and ran on a coarser k-mesh. Its energy is corrected to the usual mesh by the change that r²SCAN shows between the two, which in a metal leaves it uncertain by 5 to 20 meV per atom."], "values": {"volume_Å3_per_atom": 13.31, "density_g_per_cm3": 8.28, "formation_energy_eV_per_atom": -0.251, "band_gap_eV": 0.0, "magnetic_order": "none"}, "structure": {"cell": {"a": 3.631, "c": 6.055}, "sites": [["Lu", "2a", 0, 0, 0], ["C", "4e", 0, 0, 0.3937]], "relaxed_in": "B3LYP", "starting_structure": "a calculated one from the Materials Project", "before_relaxation": {"space_group": "I4/mmm", "cell": {"a": 3.566, "c": 6.058}, "sites": [["Lu", "2a", 0, 0, 0], ["C", "4e", 0, 0, 0.3921]]}}, "notes_on_the_results": {"notes": ["Relaxed LuC₂: space group I4/mmm, 3 atoms in the primitive cell, 13.31 Å³ per atom, 8.28 g/cm³", "Neighbours: Lu has 10 C (2 at 2.38 and 8 at 2.65 Å) and 4 Lu at 3.63 Å. C has 1 C at 1.29 Å and 5 Lu (1 at 2.38 and 4 at 2.65 Å).", "Formation energy: −0.251 eV per atom, from hcp Lu (space group P6_3/mmc, ferromagnetic in the lowest state that our search found in B3LYP, unlike the real metal) and graphite (space group P6_3/mmc).", "Magnetism: no moments. No lower state with moments came from a search in r²SCAN.", "r²SCAN had relaxed the crystal to 12.70 Å³ per atom.", "Band gap (B3LYP): none, so it is a metal."]}, "run_times": {"this_calculation": ["r²SCAN single point, 6 runs (3 atoms): from 3 s (600 k-points) to 7 s (5,488 k-points) on 4 vCPUs (AMD EPYC), summing to 32 s.", "r²SCAN relaxation (3 atoms, 972 k-points, 5 steps): 8 s on 4 vCPUs (AMD EPYC).", "r²SCAN relaxation (3 atoms, 5,488 k-points, 6 steps): 9 s on 16 vCPUs (AMD EPYC).", "B3LYP relaxation (3 atoms, 600 k-points, 5 steps): 2.1 min on 16 vCPUs (AMD EPYC).", "Together these used 38 vCPU-minutes."]}}